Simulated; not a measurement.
{"formula": "BaCaN4", "space_group": "C2", "property": "electronic permittivity and Born charges", "method": {"name": "HSE06 perturbation theory, with the ions held, on the structure from r²SCAN, in its magnetic order", "program": "dft", "known_error": "In our tests of HSE06 on 15 magnetic insulators, beside four in which it gave no value or didn't finish, the electronic permittivity was typically 6% from the measured one, and no crystal's mean error was much over 10%, except in two compounds of Eu, whose values were 20 and 51% too high."}, "notes": ["HSE06, or a U, can also open a gap in a crystal that is really a metal, and an insulator's response then doesn't apply to it.", "The indices and the reflectance, at normal incidence, hold well below the gap and above the vibrations, and the polarisability is by Clausius and Mossotti's relation. A single permittivity is a mean over directions, and the single index and the reflectance follow from the mean electronic permittivity. The principal indices are listed lowest first, and the birefringence is their spread.", "Tensors have x along a and y in the plane of a and b, and a Born tensor is that of the atom at its site's listed position, with a row for each direction of the field. An element's sites are numbered in the structure's order.", "The structure's stability wasn't tested in HSE06."], "caution": "Some of these results are doubtful; see the notes after them.", "structure": {"cell": {"a": 6.598, "b": 4.261, "c": 6.93, "beta": 105.33}, "sites": [["Ba", "2a", 0, 0, 0], ["Ca", "2b", 0, 0.5881, 0.5], ["N", "4c", 0.199, 0.1686, 0.6714], ["N", "4c", 0.2057, 0.445, 0.2321]], "relaxed_in": "r²SCAN", "starting_structure": "a calculated one from the Open Quantum Materials Database"}, "values": {"electronic_permittivity": 8.47, "refractive_index": 2.91, "principal_refractive_indices": [2.613, 2.765, 3.305], "birefringence": 0.692, "reflectance_below_the_gap": 0.239, "electronic_polarisability_Å3_per_formula_unit": 16.0, "electronic_permittivity_tensor": [[10.5, 0, 1.26], [0, 7.65, 0], [1.26, 0, 7.26]], "born_charges_e": [{"site": "Ba", "mean": 2.63, "tensor": [[2.56, 0, -0.57], [0, 2.91, 0], [0.06, 0, 2.4]]}, {"site": "Ca", "mean": 2.88, "tensor": [[2.84, 0, 0.28], [0, 2.7, 0], [0.06, 0, 3.1]]}, {"site": "N1", "mean": -1.65, "tensor": [[-1.56, 0.72, -0.61], [0.07, -1.31, -0.11], [-0.39, 0.77, -2.09]]}, {"site": "N2", "mean": -1.1, "tensor": [[-1.14, 0.62, 0.76], [-0.12, -1.5, 0.1], [0.33, 0.6, -0.66]]}]}, "ground_state": {"method": "r²SCAN", "program": "dft", "energy_above_hull_meV_per_atom": 48, "magnetic_order": "antiferromagnetic"}, "notes_on_the_results": {"notes": ["Those differ slightly, which adds to the error of any difference between the runs, and can by itself fail a check.", "The field's first k-mesh was too coarse, so HSE06's response is from a finer one.", "The crystal has no gap in r²SCAN, and a separate run found one of 0.21 eV in HSE06.", "Where the gap without exact exchange is narrow or closed, as it is here, HSE06's electronic permittivity can be far off.", "The remaining notes are on the crystal's structure and ground state.", "Only some starts reach its moments, and DFT often gives such a metal moments that the real one lacks, so this one's may not be real."]}, "run_times": {"this_property": ["HSE06 single point (12 atoms, 50 k-points, spin-polarised): 57 s on 16 vCPUs (Intel Xeon).", "HSE06 DFPT permittivity and Born charges with their ground state (12 atoms, 50 k-points, spin-polarised): 33 min on 32 vCPUs (Intel Xeon).", "PBEsol single point, 2 runs: 23 s (12 atoms, 72 k-points, spin-polarised) and 35 s (6 atoms, 1,014 k-points) on 4 vCPUs (Intel Xeon).", "PBEsol single point, 3 runs (12 atoms, 540 k-points): from 20 s to 31 s (spin-polarised) on 16 vCPUs, summing to 71 s.", "PBEsol single point with band energies (6 atoms, 500 k-points, bands at 649 k-points): 12 s on 16 vCPUs (Intel Xeon).", "HSE06 DFPT permittivity and Born charges with their ground state (12 atoms, 192 k-points, further k-points of its own for the field's response, spin-polarised): 25 min on 32 vCPUs (Intel Xeon).", "Together these used 32 vCPU-hours."]}}